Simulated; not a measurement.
{"formula": "TiMo2Se4S2", "space_group": "P3m1", "property": "surface energy and work function", "of": {"face": "(0 0 0 1)", "terminations": ["Se, with Mo at 1.65 Å, Se at 3.31 Å, Se at 6.50 Å, Mo at 8.15 Å, Se at 9.80 Å and S at 12.94 Å beneath it as cut", "S, with Ti at 1.50 Å, S at 3.00 Å and Se at 6.14 Å beneath it as cut"]}, "method": {"name": "r²SCAN+rVV10 on a slab", "program": "dft", "known_error": "In our r²SCAN tests, work functions were 0.2 eV too low on average and up to 0.7 (37 faces of 16 crystals), and five elements' mean surface energies within 21% of measurement; compounds' are untested."}, "notes": ["The surface stress is rough: in our test on one face of a metal, it went from 0.8 to 1.9 N/m with the mesh and the thickness.", "Layers, chains or molecules can stay where the learned potential left them, with forces under the limit, so the outer atoms' moves are unsure.", "The cut breaks no bond between nearest neighbours.", "The slab's two sides differ, so its energy and stress are their means, and any pair of numbers is in the order of the terminations.", "The slab is bare and stoichiometric. A learned potential (PET-OMat) chose its cut and starting positions, from which r²SCAN+rVV10 relaxed it, with its middle held. A reconstruction may have been missed, and no other thickness was tried."], "caution": "The crystal's structure or ground state is in some doubt; see the notes after the results.", "values": {"mean_surface_energy_J_per_m2": 0.13, "cleavage_energy_meV_per_A2": 16.5, "work_function_eV": [5.17, 6.09], "mean_tensile_surface_stress_averaged_over_directions_N_per_m": 0.0, "outer_atoms_move_out_from_slab_middle_A": [{"Se": 0.02}, {"S": 0.0}]}, "structure": {"cell": {"a": 3.315, "c": 19.614}, "sites": [["Ti", "1a", 0, 0, 0], ["Mo", "1a", 0, 0, 0.348], ["Mo", "1b", "1/3", "2/3", 0.6791], ["Se", "1a", 0, 0, 0.595], ["Se", "1a", 0, 0, 0.7635], ["Se", "1b", "1/3", "2/3", 0.2637], ["Se", "1b", "1/3", "2/3", 0.4322], ["S", "1b", "1/3", "2/3", 0.0764], ["S", "1b", "1/3", "2/3", 0.9233]], "relaxed_in": "r²SCAN+rVV10", "starting_structure": "a calculated one from the Alexandria database", "slab": {"atoms": 9, "thickness_A": 19.6, "surface_cell": {"a": 3.31, "b": 3.31, "gamma": 120.0}}}, "ground_state": {"method": "r²SCAN+rVV10", "program": "dft", "energy_above_hull_meV_per_atom": 70, "magnetic_order": "none"}, "notes_on_the_results": {"notes": ["Another cut of this face gives 0.2 J/m², as the mean of its two sides.", "The remaining notes are on the crystal's structure and ground state.", "The ground state's bands, in r²SCAN+rVV10, touch or overlap only slightly, and that functional can close a real gap."]}, "run_times": {"this_property": ["The learned potential PET-OMat, first guess at the structure, which DFT may not use (9 atoms): 15 s on 4 vCPUs (AMD EPYC).", "The learned potential PET-OMat, screening and relaxations of candidate slabs (at most 112 atoms, 15 faces): 5.6 min on 16 vCPUs (AMD EPYC).", "r²SCAN+rVV10 relaxation in a fixed cell, 2 runs (9 atoms, 121 k-points, cell with vacuum, 4 steps): 7 to 9 s each on 16 vCPUs (AMD EPYC).", "r²SCAN+rVV10 single point, 2 runs (9 atoms, 289 k-points, cell with vacuum): 44 to 46 s each on 4 vCPUs (Intel Xeon).", "r²SCAN+rVV10 single point (9 atoms, 1,156 k-points): 16 s on 16 vCPUs (Intel Xeon).", "Together these used 1.7 vCPU-hours.", "These runs were for 2 cuts of its faces together."]}}